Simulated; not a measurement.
{"formula": "YSc5N6", "space_group": "C2/m", "property": "point defect", "of": {"defect": "Pm on Y's site"}, "method": {"name": "r²SCAN supercell at one k-point, searched from several starting structures in PBEsol, corrected for its size, and set against HSE06's band edges, with the 4f electrons of Pm held in the core, as many as Pm³⁺ has", "program": "VASP 6.6.1, with our DFT code for the band edges and the permittivity, and pydefect 0.10.1 for the correction", "known_error": "This sort of defect wasn't checked systematically, but donors' levels deeper than 0.1 eV were 0.4 eV from measured ones on average, and anion vacancies' 0.6 eV; any level at which the 4f shell of Pm gains or loses an electron is missing, and so is any charge that needs one; formation energies were 0.5 eV off for Schottky and Frenkel pairs, nearly all in halides, and a like calculation of neutral oxygen vacancies was 0.8 eV off."}, "notes": ["Charges from +2 to −2 were calculated, in a supercell of 72 atoms whose images lie 9.7 Å apart. There, at one mean-value k-point, away from Γ, VASP relaxed 14 defect structures with PBEsol, and then, with r²SCAN, the best at each charge that the defect held. A relaxation stops, often at its first step in the second functional, once it is predicted to gain under 4 meV more in the first or 8 meV in the second, and that gain is counted. One that runs out of steps may have up to 50 meV left. The size correction (after Kumagai and Oba) uses a static permittivity of 61 to 68 by axis.", "The 4f electrons of Pm are held in the core, so any band edge, level or trapping that they would bring is left out.", "N₂ is taken as no richer than at 1000 K and 1 bar, and all else is at 0 K.", "An electron that might trap itself beside it wasn't sought. Only the nearest neighbours are listed, so longer bonds may be left out."], "caution": "Some of these results are doubtful; see the notes after them.", "structure": {"cell": {"a": 5.6, "b": 9.701, "c": 5.595, "beta": 109.46}, "sites": [["Y", "2a", 0, 0, 0], ["Sc", "2d", 0, 0.5, 0.5], ["Sc", "4g", 0, 0.3337, 0], ["Sc", "4h", 0, 0.1689, 0.5], ["N", "4i", 0.2582, 0, 0.7446], ["N", "8j", 0.2434, 0.3284, 0.7453]], "relaxed_in": "r²SCAN", "starting_structure": "a calculated one from the Alexandria database"}, "values": {"host_band_gap_eV": 0.95, "stable_charges": [0], "transition_levels": [], "formation_energy_with_fermi_level_at_valence_band_top_eV": {"0": 0.69}, "formation_energy_with_fermi_level_in_mid_gap_eV": 0.69, "growth_for_these_energies": {"favours_the_defect": "most", "chemical_potentials_from_elements_at_0_K_eV": {"Pm": 0.0, "Y": -0.58}, "in_equilibrium_with": ["the phases into which the crystal would decompose, in its place", "solid YN from the Materials Project", "solid PmN from the Materials Project"]}}, "ground_state": {"method": "r²SCAN", "program": "our DFT code", "energy_above_hull_meV_per_atom": 39, "magnetic_order": "none"}, "notes_on_the_results": {"notes": ["Aligned by the mean electrostatic potential, HSE06's valence-band top lies 0.40 eV below r²SCAN's, and its conduction-band bottom 0.18 eV above r²SCAN's, whose gap is 0.37 eV with the supercell's settings. Unless it is said below, a deep level stays put while those edges move, so its depth changes by that edge's shift.", "The defect is neutral at every Fermi level, with no level in the gap.", "At a charge of 0, it has 6 N at 2.39 Å, where Y had 6 N at 2.35 Å.", "These energies put the crystal 39 meV per atom above its competing phases of other formulas, so it is taken as level with them, which narrows the chemical potentials' range or fixes them.", "The remaining notes are on the crystal's structure and ground state.", "In r²SCAN, a gap as narrow as this crystal's is often half the real one, or less."]}, "run_times": {"this_property": ["Our DFT code, r²SCAN single point (12 atoms, 4×4×4 k-mesh): 7 s on 4 vCPUs (Intel Xeon 6975P-C).", "Our DFT code, HSE06 single point with band energies (12 atoms, 5×5×5 k-mesh, bands at 2 k-points): 1.9 min on 16 vCPUs (Intel Xeon).", "Our DFT code, r²SCAN single point with band energies (12 atoms, 135 k-points, bands at 4 k-points): 12 s on 4 vCPUs (Intel Xeon 6975P-C).", "Our DFT code, r²SCAN DFPT Γ-point phonons, permittivity and Born charges with their ground state (12 atoms, 180 k-points, 8×8×8 k-mesh for the density and further k-points of its own for the field's response): 1.9 min on 16 vCPUs (AMD EPYC).", "pydefect, finite-size charge corrections, 11 runs: 2 to 3 s each on 4 vCPUs (AMD EPYC), summing to 31 s.", "Its runs, timed or not, include those on the perfect crystal, and any on an element, but not those behind its hull of competing phases."]}}